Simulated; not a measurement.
{"material": "amorphous SiO₂/largely crystalline HfO₂ with an oxide layer of 50% Cs and 50% Tl", "family": "dipole layers between amorphous silica and largely crystalline hafnia", "design": {"dopant": "Tl", "codopant": "Cs", "share": 50}, "added_cations_1e14_per_cm2": {"Cs": 3.63, "Tl": 3.63}, "method": "Learned potentials made this structure. NEP89 quenched the two films, and PET-MAD relaxed them, and then, with every mass set to 25 u, melted the middle of the stack at 5000 K, held it at 3200 K for 4.5 ps, cooled it to 1400 K in 9 ps and then to 100 K, and relaxed it. r²SCAN at 500 eV (PAW, Γ point, dipole correction) then relaxed it for up to 12 steps, towards 0.12 eV/Å. Atoms tagged 0 stayed where the potentials put them, and those tagged 2 moved as one body. The undoped stacks' and crystalline oxides' values were calculated beforehand in the DFT code, with the same PAW files. A threshold shift is the vacuum step of a blank, which is the same stack with a layer of HfO₂, less this stack's.", "check_against_measurements": "This method missed its check: for six elements, differences between mean shifts were 0.32 V off, where 0.25 was allowed and predicting no change gives 0.44. That supports a large change's direction, and not its size. The other quantities are unchecked. No measured shift was compared for Cs. No measured shift was compared for Tl.", "limits": "There is no silicon channel, gate metal or fixed charge, and the layer was put at the interface by hand. The potentials have no explicit long-range electrostatics. PET-MAD's energies favour large dipoles more than r²SCAN's do, so it probably exaggerates differences between layers. The slab's free faces can set its gap. The melt's height is fixed by an assumed volume for each oxide, which the added thickness mostly repeats.", "note": "This is one small glass. Its step scatters from glass to glass by 0.6 to 1.2 V, depending on the layer, so only the mean of many is a prediction. A state's shares are as the DFT code divides it among the atoms, and another division would give other shares.", "zero_of_the_shifts": "The blank only adds HfO₂ to HfO₂, which should shift nothing, yet its vacuum step lies 0.26 ± 0.05 V from that of the stack with no layer, for an unknown cause. So the zero of these shifts is unsure by about that much, and those from the blank were mostly more negative than the measured ones.", "threshold_shift_of_all_cells_V": {"mean": -1.722, "standard_error": 0.103, "cells": 122, "mean_from_the_stack_with_no_layer": -1.457}, "r2SCAN": {"vacuum_step_hafnia_less_silica_eV": 2.453, "slab_gap_eV": 1.109, "highest_filled_state_shares": {"O": 0.62, "Si": 0.01, "Hf": 0.04, "Tl": 0.32, "Cs": 0.01}, "lowest_empty_state_shares": {"O": 0.69, "Si": 0.28, "Hf": 0.0, "Tl": 0.01, "Cs": 0.02}, "threshold_shift_V": -4.282, "largest_force_left_eV_per_angstrom": 0.391, "dopants": {"Cs": {"effective_coordination_number": 5.71, "oxygen_bond_angstrom": 3.033, "share_of_its_oxygens_on_Si": 0.64, "share_of_its_oxygens_on_Hf": 0.36}, "Tl": {"effective_coordination_number": 2.47, "oxygen_bond_angstrom": 2.484, "share_of_its_oxygens_on_Si": 0.44, "share_of_its_oxygens_on_Hf": 0.56}}, "Si_O_Si_bridges": 46, "oxygens_on_one_Si": 4, "O_O_bonds": 0}, "structure_from_the_learned_potentials": {"cell_angstrom": [10.5, 10.5, 30.0], "elements": "O O Si O O Si O O O O Si Si O Si O O Si Si Si O Si O O O Si Si O O O O Si Si O O O O Si O O O O O Si O Si Si O Si O O O O Si O O O O O O O O Si O Si Si Si O O Si O O O O O Hf O O O O O O Hf Hf Hf Hf O Hf Hf O O O O O O O Hf O Hf O O O O O O Hf O Hf Hf O O Hf O Hf O O O O O Hf Hf Hf O O Hf O O O Hf O O O Hf Hf O O Hf O O O O Hf Hf O O Tl Tl Tl O Cs Tl O Cs Cs O Cs O", "tags": "100111001101111001110010100101000110100000010100001100010110011111110101211221212111122111112222212112211222112221221111111122221112212212112222111111111111", "positions_angstrom": [[10.07, 5.344, 11.033], [4.109, 6.675, 7.594], [1.584, 4.051, 8.117], [9.635, 0.466, 11.823], [7.403, 4.968, 11.191], [1.212, 5.514, 10.865], [2.352, 7.379, 5.84], [8.678, 5.124, 7.734], [3.331, 1.7, 10.376], [6.38, 9.716, 12.716], [1.629, 8.667, 6.561], [6.039, 0.475, 11.782], [7.971, 8.581, 14.734], [1.606, 8.508, 9.806], [8.716, 1.396, 14.188], [1.655, 8.47, 8.187], [7.398, 9.168, 8.65], [4.829, 6.823, 12.791], [8.699, 1.614, 12.626], [6.387, 7.158, 13.237], [3.836, 0.393, 6.419], [2.869, 3.189, 7.649], [8.643, 8.448, 12.224], [0.127, 3.354, 7.953], [2.852, 4.635, 13.426], [7.943, 5.652, 6.37], [7.91, 9.407, 5.55], [0.193, 9.077, 10.436], [6.96, 10.434, 7.73], [1.694, 7.002, 10.37], [5.672, 6.67, 8.014], [6.789, 10.482, 6.109], [5.194, 10.15, 5.869], [2.822, 9.62, 10.064], [4.233, 5.497, 13.609], [5.534, 3.272, 6.775], [9.276, 9.513, 11.175], [0.074, 8.82, 6.073], [6.182, 8.06, 8.709], [6.534, 6.389, 6.682], [7.602, 4.289, 5.498], [2.514, 9.981, 6.167], [3.943, 3.288, 6.419], [5.36, 0.035, 10.315], [9.007, 8.393, 6.276], [7.328, 8.503, 13.296], [3.984, 0.674, 8.024], [2.973, 6.073, 6.588], [8.116, 2.613, 7.4], [3.692, 1.853, 5.665], [8.829, 3.32, 9.786], [1.695, 4.427, 9.733], [9.042, 3.619, 8.248], [3.614, 4.779, 5.765], [7.008, 1.477, 5.465], [5.025, 6.244, 11.255], [8.846, 6.849, 5.723], [1.792, 5.366, 12.378], [7.314, 1.458, 11.736], [8.65, 8.45, 7.874], [5.913, 5.393, 8.982], [3.887, 0.346, 9.64], [9.166, 3.186, 12.308], [8.856, 4.241, 11.124], [4.111, 2.568, 11.545], [5.873, 5.051, 10.584], [4.861, 1.405, 12.429], [5.129, 3.616, 10.836], [7.038, 2.917, 6.234], [8.102, 9.676, 10.019], [1.665, 5.462, 7.339], [3.128, 3.248, 12.604], [0.458, 6.056, 24.529], [9.24, 4.364, 18.842], [2.58, 4.428, 20.514], [8.098, 7.797, 22.52], [5.377, 0.802, 22.715], [1.413, 2.514, 20.696], [8.142, 2.545, 24.475], [4.027, 9.624, 20.891], [0.452, 2.556, 24.534], [5.162, 9.696, 19.098], [2.734, 7.789, 20.333], [0.1, 6.113, 18.966], [1.776, 4.098, 16.902], [0.45, 9.559, 24.535], [6.85, 4.297, 24.102], [7.989, 7.692, 20.45], [0.347, 2.731, 17.037], [3.81, 0.754, 18.801], [4.0, 8.082, 18.795], [6.832, 6.185, 20.111], [8.098, 4.294, 22.517], [8.142, 9.542, 24.481], [5.377, 4.302, 22.712], [1.6, 7.807, 24.106], [0.127, 0.804, 22.718], [2.495, 0.726, 20.417], [2.848, 7.813, 22.519], [4.026, 2.726, 20.752], [9.073, 0.853, 18.786], [8.098, 0.794, 22.522], [5.377, 7.805, 22.714], [8.988, 2.525, 20.778], [4.894, 2.565, 18.995], [0.125, 7.806, 22.719], [4.262, 2.552, 23.001], [6.848, 7.797, 24.105], [6.48, 3.707, 19.16], [2.215, 4.357, 14.877], [1.598, 0.807, 24.109], [8.147, 6.041, 24.475], [9.513, 2.551, 23.004], [3.615, 3.715, 17.881], [5.701, 2.55, 24.529], [2.893, 9.558, 24.48], [0.772, 5.785, 17.007], [6.282, 1.076, 19.307], [7.9, 4.483, 20.335], [0.043, 9.516, 19.071], [10.495, 2.512, 19.201], [6.148, 9.232, 17.354], [3.827, 8.015, 13.006], [7.92, 0.659, 20.382], [2.848, 4.305, 22.516], [2.898, 6.057, 24.47], [2.896, 2.56, 24.478], [9.515, 6.051, 23.003], [9.145, 7.726, 18.786], [9.297, 9.58, 20.789], [3.894, 5.964, 20.823], [9.511, 9.554, 23.007], [6.847, 0.797, 24.106], [6.795, 9.318, 20.267], [5.704, 6.05, 24.526], [4.265, 6.054, 22.998], [9.317, 6.051, 20.862], [0.127, 4.302, 22.718], [10.118, 9.575, 16.944], [1.496, 9.497, 20.62], [1.603, 4.304, 24.104], [4.261, 9.554, 23.005], [5.7, 9.55, 24.533], [2.848, 0.811, 22.523], [8.3, 2.722, 16.626], [0.437, 0.745, 15.293], [2.719, 9.99, 12.86], [1.092, 0.77, 18.88], [10.413, 0.598, 8.252], [8.09, 9.374, 16.804], [1.267, 4.234, 18.938], [5.736, 6.079, 17.405], [9.782, 6.072, 14.37], [1.237, 7.878, 18.762], [2.602, 8.189, 16.21], [1.425, 6.12, 20.526]]}, "structure_after_r2SCAN": {"cell_angstrom": [10.5, 10.5, 30.0], "elements": "O O Si O O Si O O O O Si Si O Si O O Si Si Si O Si O O O Si Si O O O O Si Si O O O O Si O O O O O Si O Si Si O Si O O O O Si O O O O O O O O Si O Si Si Si O O Si O O O O O Hf O O O O O O Hf Hf Hf Hf O Hf Hf O O O O O O O Hf O Hf O O O O O O Hf O Hf Hf O O Hf O Hf O O O O O Hf Hf Hf O O Hf O O O Hf O O O Hf Hf O O Hf O O O O Hf Hf O O Tl Tl Tl O Cs Tl O Cs Cs O Cs O", "tags": "100111001101111001110010100101000110100000010100001100010110011111110101211221212111122111112222212112211222112221221111111122221112212212112222111111111111", "positions_angstrom": [[10.03, 5.368, 10.938], [4.109, 6.675, 7.594], [1.584, 4.051, 8.117], [9.685, 0.478, 11.615], [7.373, 4.954, 11.181], [1.175, 5.499, 10.852], [2.352, 7.379, 5.84], [8.678, 5.124, 7.734], [3.283, 1.7, 10.349], [6.294, 9.739, 12.552], [1.629, 8.667, 6.561], [6.054, 0.532, 11.674], [7.641, 8.662, 14.694], [1.615, 8.469, 9.825], [8.654, 1.218, 13.988], [1.655, 8.47, 8.187], [7.398, 9.168, 8.65], [4.683, 6.856, 12.648], [8.721, 1.579, 12.486], [6.24, 7.199, 13.024], [3.836, 0.393, 6.419], [2.869, 3.189, 7.649], [8.584, 8.477, 12.222], [0.127, 3.354, 7.953], [2.787, 4.64, 13.405], [7.943, 5.652, 6.37], [7.91, 9.407, 5.55], [0.173, 8.955, 10.437], [6.96, 10.434, 7.73], [1.725, 6.942, 10.295], [5.672, 6.67, 8.014], [6.789, 10.482, 6.109], [5.194, 10.15, 5.869], [2.78, 9.633, 10.03], [4.104, 5.594, 13.561], [5.534, 3.272, 6.775], [9.267, 9.472, 11.167], [0.074, 8.82, 6.073], [6.182, 8.06, 8.709], [6.534, 6.389, 6.682], [7.602, 4.289, 5.498], [2.514, 9.981, 6.167], [3.943, 3.288, 6.419], [5.347, 0.078, 10.224], [9.007, 8.393, 6.276], [7.175, 8.528, 13.225], [3.984, 0.674, 8.024], [2.973, 6.073, 6.588], [8.116, 2.613, 7.4], [3.692, 1.853, 5.665], [8.803, 3.336, 9.768], [1.679, 4.399, 9.723], [9.042, 3.619, 8.248], [3.614, 4.779, 5.765], [7.008, 1.477, 5.465], [4.891, 6.141, 11.168], [8.846, 6.849, 5.723], [1.709, 5.349, 12.356], [7.358, 1.452, 11.531], [8.65, 8.45, 7.874], [5.913, 5.393, 8.982], [3.85, 0.342, 9.643], [9.196, 3.164, 12.241], [8.839, 4.254, 11.125], [4.106, 2.592, 11.478], [5.852, 5.017, 10.57], [4.918, 1.483, 12.349], [5.141, 3.561, 10.696], [7.038, 2.917, 6.234], [8.108, 9.653, 9.992], [1.665, 5.462, 7.339], [3.147, 3.312, 12.506], [0.188, 5.861, 24.281], [8.949, 4.195, 18.546], [2.408, 4.224, 20.218], [7.829, 7.602, 22.272], [5.108, 0.607, 22.467], [1.21, 2.304, 20.476], [7.873, 2.35, 24.227], [3.742, 9.456, 20.656], [0.183, 2.361, 24.286], [4.897, 9.548, 18.725], [2.49, 7.613, 20.111], [-0.12, 5.937, 18.83], [1.555, 3.935, 16.814], [0.181, 9.364, 24.288], [6.581, 4.102, 23.854], [7.776, 7.51, 20.186], [0.109, 2.573, 16.827], [3.548, 0.651, 18.531], [3.791, 7.842, 18.628], [6.616, 5.98, 19.869], [7.829, 4.1, 22.269], [7.873, 9.347, 24.233], [5.108, 4.107, 22.464], [1.331, 7.612, 23.858], [-0.142, 0.609, 22.47], [2.251, 0.497, 20.166], [2.578, 7.618, 22.272], [3.858, 2.547, 20.575], [8.886, 0.62, 18.615], [7.828, 0.599, 22.274], [5.108, 7.61, 22.466], [8.751, 2.338, 20.547], [4.68, 2.381, 18.825], [-0.144, 7.612, 22.472], [3.993, 2.358, 22.753], [6.579, 7.602, 23.857], [6.288, 3.515, 18.807], [2.196, 4.255, 14.822], [1.329, 0.612, 23.862], [7.878, 5.846, 24.227], [9.244, 2.356, 22.756], [3.284, 3.696, 18.004], [5.432, 2.355, 24.281], [2.624, 9.363, 24.232], [0.612, 5.602, 16.848], [6.011, 0.909, 19.228], [7.643, 4.282, 20.064], [-0.213, 9.296, 18.674], [10.266, 2.263, 19.018], [5.373, 9.331, 16.882], [3.659, 8.045, 12.646], [7.698, 0.4, 20.148], [2.579, 4.11, 22.268], [2.629, 5.862, 24.222], [2.626, 2.365, 24.23], [9.246, 5.856, 22.755], [8.963, 7.493, 18.564], [9.018, 9.333, 20.592], [3.678, 5.769, 20.616], [9.242, 9.359, 22.759], [6.578, 0.602, 23.859], [6.596, 9.061, 19.766], [5.435, 5.856, 24.278], [3.996, 5.859, 22.75], [9.091, 5.819, 20.622], [-0.142, 4.107, 22.47], [10.192, 9.333, 16.708], [1.218, 9.307, 20.326], [1.334, 4.109, 23.856], [3.992, 9.359, 22.757], [5.431, 9.355, 24.285], [2.579, 0.616, 22.275], [8.185, 3.31, 16.346], [0.383, 0.558, 15.406], [2.851, 10.177, 13.142], [0.882, 0.606, 18.615], [10.503, 0.649, 8.549], [7.469, 10.456, 16.253], [0.922, 4.037, 18.787], [5.665, 6.16, 17.154], [9.934, 7.014, 14.732], [1.049, 7.628, 18.549], [2.576, 8.088, 16.171], [1.222, 5.904, 20.346]]}, "run_times": ["melt and quench of 2 cells with the learned potential PET-MAD, 64 runs (156 atoms): 1,880 to 4,487 s each on 4 vCPUs (AMD EPYC, Intel Xeon).", "r²SCAN relaxation, 124 runs (156 atoms): 123 to 1,184 s each on 16 vCPUs (AMD EPYC, Intel Xeon).", "HSE06 single point, 4 runs (156 atoms): 455 to 1,571 s each on 16 vCPUs (AMD EPYC, Intel Xeon)."]}